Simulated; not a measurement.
{"formula": "Sr4V2O4(Se2O5)(SeO3)4", "space_group": "Fdd2", "property": "spin–orbit splittings at the band edges", "method": {"name": "r²SCAN with spin–orbit coupling", "program": "dft", "known_error": "In our tests on 11 semiconductors with no atom heavier than tellurium, r²SCAN's split-off energies were typically 5% under the measured ones (in Carrier and Wei, arXiv:cond-mat/0403409), while its gaps are usually too narrow, and its spin splittings have had only one test against measurement (Sakano et al., arXiv:1205.3005)."}, "notes": ["The bands, and so the gap, were made self-consistent with spin–orbit coupling, with no atom moved.", "Coordinates of k are in the reciprocal axes of the conventional cell.", "The remaining notes are on the crystal's structure and ground state.", "In our tests on thirteen oxides of pentavalent V, the gap in r²SCAN was from 13% narrower than the measured one to 30% wider, and more often wider."], "values": {"r²SCAN_gap_without_the_coupling_eV": 3.0, "r²SCAN_gap_with_the_coupling_eV": 2.99, "valence_top_at": "Γ", "conduction_bottom_at": "near k = (0.42, 0.42, 0.08)", "valence_spin_splitting_meV": 0, "valence_spin_splitting_coefficient_α_eV_Å": "under 0.05", "conduction_spin_splitting_meV": 8}, "measured": ["Measured: band gap 2.66 eV (powder, UV-vis diffuse reflectance)."], "structure": {"cell": {"a": 12.15, "b": 25.342, "c": 12.896}, "sites": [["Sr", "16b", 0.1076, 0.2142, 0], ["Sr", "16b", 0.1209, 0.3775, 0.9769], ["V", "16b", 0.1072, 0.1303, 0.2554], ["Se", "16b", 0.0992, 0.0617, 0.9579], ["Se", "16b", 0.1082, 0.4497, 0.7235], ["Se", "16b", 0.1233, 0.0235, 0.507], ["O", "8a", 0, 0, 0.44], ["O", "16b", 0.0156, 0.4236, 0.5312], ["O", "16b", 0.0339, 0.4056, 0.7978], ["O", "16b", 0.0388, 0.2131, 0.5551], ["O", "16b", 0.0474, 0.0524, 0.8367], ["O", "16b", 0.0585, 0.165, 0.1596], ["O", "16b", 0.0696, 0.0504, 0.6146], ["O", "16b", 0.0703, 0.1546, 0.3978], ["O", "16b", 0.0768, 0.2166, 0.802], ["O", "16b", 0.0808, 0.3279, 0.46], ["O", "16b", 0.0871, 0.3706, 0.1891]], "relaxed_in": "r²SCAN", "starting_structure": "a measured one from the Crystallography Open Database"}, "ground_state": {"method": "r²SCAN", "program": "dft", "energy_above_hull_meV_per_atom": 0, "magnetic_order": "none"}, "notes_on_the_results": {"notes": ["Without the coupling, neither edge is a threefold level that lies clear of the other bands, so no split-off energy is given.", "Spins at the valence edge: the band's two branches lie within 1 meV of each other. Near Γ they have no splitting that is linear in k, or one with a coefficient under 0.05 eV Å. The fit gives about 0.014, which is too small to be resolved here.", "Spins at the conduction edge: the band's two branches lie 8.3 meV apart. The edge is a valley away from the k-points at which time reversal makes them meet, so it has no linear coefficient."]}, "run_times": {"this_property": ["r²SCAN+SOC single point with band energies (66 atoms, 9 k-points, with a search for the band edges over many further k-points): 7.9 min on 16 vCPUs (AMD EPYC)."]}}